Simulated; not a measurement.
{"formula": "Li2MnSnO4", "space_group": "I-4m2", "property": "magnetocrystalline anisotropy and orbital moments", "method": {"name": "r²SCAN with spin–orbit coupling, in the projected form, by second variation", "program": "dft", "known_error": "On insulators with first-row d³ or high-spin d⁵ ions in our tests, it missed the measured anisotropy by up to 0.35 meV per magnetic atom. On eight of those in the DFT code, second variation missed by up to 0.13 meV, which was half of that crystal's measured value, and gave the wrong sign for one with a tiny anisotropy. r²SCAN has no unique form for spins that can tilt. On 60 random magnets with small cells, in the DFT code but with older PAW data and coarser k-meshes, the spin–orbit part in its multicollinear form, which we trust less, differed from the projected form's by a median of 21%, and had the other sign for 6. In the projected form, second variation came within 10% of self-consistent runs for 56 of the 58 of those that had both."}, "notes": ["The anisotropy is for 0 K, and includes the dipolar energy. We haven't tested the orbital moments against measurements.", "An element's sites are numbered as they come in the structure.", "The remaining notes are on the crystal's structure and ground state.", "In our tests on oxides of divalent Mn or Ni, the gap in r²SCAN with a U was mostly too narrow, by up to 1.8 eV.", "r²SCAN+U can choose the wrong magnetic order, or give one to a crystal that really has none."], "caution": "The crystal's structure or ground state is in some doubt; see the notes after the results.", "values": {"anisotropy_constant_MJ_per_m3": 0.12, "anisotropy_energy_meV_per_magnetic_atom": 0.061, "easy_axis": "c", "hard_axis": "[1 −1 0]", "direction_is_clear_of_the_known_error": false, "orbital_moments_μB": {"spins along c": {"Mn": 0.003}, "spins along [110]": {"Mn": 0.002}}}, "structure": {"cell": {"a": 4.199, "c": 9.438}, "sites": [["Li", "2a", 0, 0, 0], ["Li", "2c", 0, 0.5, 0.25], ["Mn", "2b", 0, 0, 0.5], ["Sn", "2d", 0, 0.5, 0.75], ["O", "4e", 0, 0, 0.2549], ["O", "4f", 0, 0.5, 0.5357]], "relaxed_in": "r²SCAN+U (U = 1.7 eV on Mn)", "starting_structure": "a calculated one from the Materials Project"}, "ground_state": {"method": "r²SCAN+U", "program": "dft", "energy_above_hull_meV_per_atom": 25, "magnetic_order": "antiferromagnetic"}, "notes_on_the_results": {"notes": ["In the calculated order, spins are opposed in all of the Mn–Mn pairs at 4.20 Å and in half at 5.58 Å. The real crystal's pattern can be another.", "Spin–orbit coupling is added to the collinear state by second variation. In r²SCAN the spin moments within atomic spheres are Mn ±4.12, O1 ±0.03 μB. This calculation leaves out the U, so its moments and gap differ from the ground state's. Without spin–orbit coupling, and on a rough k-mesh, the gap is about 0.6 eV.", "The easiest direction comes out as c. Spins along [110] cost 0.061 meV per magnetic atom more, and along [1 −1 0], the hardest, 0.075. The barrier between the first two is K = 0.118 MJ/m³. In our tests on insulators semilocal functionals have missed by as much as this K, so which direction is easiest is in some doubt. The order has less symmetry than the crystal, and this is for the domain whose spins are reversed by the shortest step along [1 −1 1] and kept by that along [111].", "In meV per magnetic atom, the energy along [110] less that along c is made of +0.0360 from spin–orbit coupling in second variation and +0.0251 from the dipolar fields between the atoms (without a sample's shape). Half the change in each element's spin–orbit energy is Li +0.0000, Mn +0.0093, Sn +0.0154, O +0.0104. That splits what two elements cause together equally between them, and would add up to the first part if second order were exact.", "Orbital moments are means over a site's atoms, projected on orthogonalised (Löwdin) atomic orbitals, in second variation, and positive where parallel to the atom's spin.", "The dipolar part is summed over the spin density of the run without spin–orbit coupling. It leaves out each atom's field on itself, taking an atom to be all the points that lie nearest to it. With touching spheres as the atoms, it would be +0.0350 meV per magnetic atom, in place of +0.0251.", "In its projected form, r²SCAN sees the spin density only along the direction that is being tested, so a tilt of the spins away from that direction has no exchange field.", "The finest k-mesh has 720 points, with a smearing of 0.05 eV. The directions are compared by their free energies at that smearing. The PAW data and the cutoff, of 594 eV, are the defaults of the DFT code.", "The remaining notes are on the crystal's structure and ground state.", "Learned potentials relaxed some other structures of this formula and put them higher, and DFT didn't calculate them, so one may still be lower."]}, "run_times": {"this_property": ["r²SCAN single point, 2 runs (16 atoms, spin-polarised): 56 s (90 k-points) and 63 s (64 k-points) on 4 vCPUs (Intel Xeon).", "NumPy and SciPy, dipolar sum over the spin density: 22 s on 4 vCPUs (Intel Xeon).", "r²SCAN single point with force-theorem magnetic anisotropy, continued from the converged state (16 atoms, 90 k-points, 720-point k-mesh for the non-self-consistent bands, spin-polarised): 13 min on 4 vCPUs (Intel Xeon).", "Together these used 61 vCPU-minutes."]}}